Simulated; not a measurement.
{"formula": "Nb5Fe6Al", "space_group": "Immm", "property": "electric field gradients and quadrupole couplings", "method": {"name": "r²SCAN", "program": "dft", "known_error": "In our tests on 74 crystals, none a known magnet or with a U, 83 quadrupole couplings lay typically 10% from the measured ones, but small ones can be far off, and in four salts with nearly degenerate d orbitals Fe's Mössbauer splittings were mostly 1.6 to 3 times too large."}, "notes": ["The gradients are for atoms at rest. Vzz is the tensor's principal value of largest size. A coupling is the size of eQVzz/h, for the isotope's tabulated quadrupole moment Q (Stone, IAEA, INDC(NDS)-0833, 2021). A site's number counts its element's sites in the structure's order.", "The gradients are those of the magnetic state, whose order, uneven filling of the orbitals or slight distortion can give a site a gradient or an asymmetry that the structure's symmetry forbids. Where it makes a site's atoms differ, the largest is given. An NQR line leaves out the hyperfine field of that order, which would split it.", "The remaining notes are on the crystal's structure and ground state.", "r²SCAN puts the magnetic metals Cr, Fe and Co too low in energy beside many of their compounds, so one that has been made can seem unstable, most of all where that element is among its competing phases.", "r²SCAN can give a metal moments that are too large, or that the real one lacks, and can choose the wrong order."], "structure": {"cell": {"a": 4.335, "b": 5.961, "c": 13.135}, "sites": [["Nb", "2a", 0, 0, 0], ["Nb", "4i", 0, 0, 0.3397], ["Nb", "4j", 0.5, 0, 0.1688], ["Fe", "4h", 0, 0.252, 0.5], ["Fe", "8l", 0, 0.2501, 0.166], ["Al", "2d", 0.5, 0, 0.5]], "relaxed_in": "r²SCAN", "starting_structure": "a guess, made by putting other elements into a known structure and scaling its cell"}, "values": {"sites": {"Nb1": {"Vzz_1e21_V_per_m2": 5.87, "asymmetry": 0.67, "isotope": "93Nb", "quadrupole_coupling_size_MHz": 45.4, "highest_NQR_line_MHz": 7.28}, "Nb2": {"Vzz_1e21_V_per_m2": -1.27, "asymmetry": 0.44, "isotope": "93Nb", "quadrupole_coupling_size_MHz": 9.82, "highest_NQR_line_MHz": 1.61}, "Nb3": {"Vzz_1e21_V_per_m2": 3.62, "asymmetry": 0.35, "isotope": "93Nb", "quadrupole_coupling_size_MHz": 28.0, "highest_NQR_line_MHz": 4.62}, "Fe1": {"Vzz_1e21_V_per_m2": 1.14, "asymmetry": 0.16}, "Fe2": {"Vzz_1e21_V_per_m2": -0.75, "asymmetry": 0.18}, "Al": {"Vzz_1e21_V_per_m2": 0.22, "asymmetry": 0.6, "Vzz_axis": "along b", "isotope": "27Al", "quadrupole_coupling_size_MHz": 0.77, "highest_NQR_line_MHz": 0.218}}}, "ground_state": {"method": "r²SCAN", "program": "dft", "energy_above_hull_meV_per_atom": 102, "magnetic_order": "antiferromagnetic"}, "notes_on_the_results": {"notes": ["By Löwdin's projections, Al's p orbital along the axis of Vzz holds 0.88 electrons, and the two across it 0.91 each on average. These counts move charge from anions to cations, so they compare only between sites with like neighbours, and to about 0.03 electron. In our tests an imbalance of under 0.2 electron followed the gradient poorly.", "At Nb1, Nb2, Nb3, Fe1 and Fe2, a coarser mesh of k-points may change the gradient by up to a quarter, or by 0.04 × 10²¹ V/m² where it is small."]}, "run_times": {"this_property": ["r²SCAN single point with electric field gradients, 2 runs (24 atoms, spin-polarised): 82 s (270 k-points) and 6.5 min (576 k-points) on 16 vCPUs.", "r²SCAN single point (24 atoms, 270 k-points, spin-polarised): 2.4 min on 16 vCPUs (Intel Xeon).", "Together these used 2.7 vCPU-hours."]}}